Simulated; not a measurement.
{"formula": "Li2CuBr2Cl", "space_group": "Cmc2_1", "property": "Bader charges", "method": {"name": "r²SCAN, with Bader's analysis of the density", "program": "our DFT code", "known_error": "In our tests on over 100 crystals, our DFT code's and VASP's mean charges of an element differed by 0.01 e in the median, and by about 0.3 e at most, in perchlorates, where our DFT code's match a calculation with all the electrons."}, "notes": ["A Bader charge is not an oxidation state: in a salt it's usually smaller, and in an alloy it also counts how the atoms share the space.", "Our own script averages the atoms' charges, and gives any maximum of the density on a bond between two like atoms of a non-metal or metalloid to those atoms.", "The remaining notes are on the crystal's structure and ground state.", "r²SCAN binds monovalent Cu in halides too weakly against divalent Cu and the metal, by 0.3 to 0.5 eV for each Cu atom in our tests against measurement. So it makes the real CuCl, CuBr and CuI unstable, and halides with less Cu too stable.", "r²SCAN puts Cu's and Ag's filled d levels too high, so such a compound's gap is typically 1 to 2 eV too narrow, and can close."], "structure": {"cell": {"a": 12.16, "b": 6.915, "c": 6.491}, "sites": [["Li", "8b", 0.1581, 0.1782, 0], ["Cu", "4a", 0, 0.345, 0.4737], ["Br", "8b", 0.1616, 0.1726, 0.6104], ["Cl", "4a", 0, 0.3449, 0.1172]], "relaxed_in": "r²SCAN", "starting_structure": "a calculated one from the Alexandria database"}, "values": {"mean_charges_e": {"Li": 0.9, "Cu": 0.59, "Br": -0.81, "Cl": -0.78}, "mean_basin_volumes_Å3": {"Li": 3.8, "Cu": 15.8, "Br": 40.8, "Cl": 31.4}}, "ground_state": {"method": "r²SCAN", "program": "our DFT code", "energy_above_hull_meV_per_atom": 40, "magnetic_order": "none"}, "run_times": {"this_property": ["Our DFT code, r²SCAN single point with Bader charges (12 atoms, 144 k-points): 34 s on 4 vCPUs (Intel Xeon)."]}}